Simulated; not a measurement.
{"formula": "Er2ReB6", "space_group": "Pbam", "property": "orbital make-up of the electronic states", "method": {"name": "r²SCAN, with Löwdin's projections of the states", "program": "our DFT code", "known_error": "In our tests on 61 crystals, our DFT code and VASP agreed within 0.05 eV on a centre and 1 point on a share nine times in ten, but another choice of orbitals often changes a share by 10 to 60% of itself, and typically moves a centre by 0.1 eV, or by 0.3 for an early metal's d and 0.7 for a metal's p."}, "notes": ["Our DFT code projects the states on free atoms' orbitals, made orthogonal by Löwdin's method, and our own script averages over energy, so counts and shares are approximate.", "A shell's centre is the mean energy of the middle 80% of its filled states, over all its element's atoms, and its marks are the means around their 10% and 90% points. Its count includes its share of the bonds, so a formally empty shell has one too.", "Energies are from the Fermi level, and states are counted down to −12 eV, or −17 for Er 5d and B 2p. A shell may have gaps between its marks, so its centre is a mean and needn't be a level. Weight in a distant band can pull a mark far out, and the centre too.", "Densities of states are of both spins, and are converged to about 5%, except beside narrow peaks and in dips. Those at the Fermi level are averaged over about 0.1 eV, so beside a steep edge they take in its tail.", "The rest of the states lies in shells that aren't named, such as most elements' outer s, or in no orbital, as between the atoms. Most metals' empty p shells aren't projected on, so their neighbours' counts and shares take in part of that weight.", "The d shell of Er is wide enough to take in part of the neighbours' states, so its weight in the filled states and at the Fermi level can be too high.", "These states are calculated without spin–orbit coupling, which would split Re 5d.", "The remaining notes are on the crystal's structure and ground state.", "Er is calculated as trivalent, with its 4f electrons held in the core, so their moment and levels are left out. Its PAW file is pslibrary's, regenerated with an added f projector that was set by agreement with VASP.", "The ground state's values with spin–orbit coupling are our DFT code's without it, plus the changes that VASP finds in r²SCAN, since our DFT code can't add it with our PAW files that hold 4f electrons in the core."], "values": {"filled_shells": {"Er 5d": {"electrons_per_atom": 2.1, "centre_eV": -3.55, "lower_mark_eV": -9.2, "upper_mark_eV": -0.7}, "Re 5d": {"electrons_per_atom": 5.7, "centre_eV": -2.57, "lower_mark_eV": -6.8, "upper_mark_eV": -0.4}, "B 2p": {"electrons_per_atom": 2.5, "centre_eV": -3.95, "lower_mark_eV": -8.6, "upper_mark_eV": -1.3}}, "states_at_the_fermi_level_per_eV_per_atom": 0.19, "mean_states_per_eV_per_atom_in_ranges_from_the_fermi_level": {"−1.5 to 0 eV": 0.36, "−0.3 to 0 eV": 0.32, "0 to 0.3 eV": 0.13, "0 to 1.5 eV": 0.1}, "shares_at_the_fermi_level_percent": {"Re 5d": 48, "B 2p": 30, "Er 5d": 18, "the rest": 4}, "states_at_the_fermi_level_per_eV_per_atom_of_its_element": {"Er 5d": 0.15, "Re 5d": 0.81, "B 2p": 0.083}}, "structure": {"cell": {"a": 9.108, "b": 11.468, "c": 3.646}, "sites": [["Er", "4g", 0.0573, 0.1302, 0], ["Er", "4g", 0.1766, 0.414, 0], ["Re", "4g", 0.1384, 0.6793, 0], ["B", "4h", 0.0183, 0.2882, 0.5], ["B", "4h", 0.0531, 0.5669, 0.5], ["B", "4h", 0.0999, 0.9721, 0.5], ["B", "4h", 0.1306, 0.8148, 0.5], ["B", "4h", 0.208, 0.2351, 0.5], ["B", "4h", 0.2493, 0.5812, 0.5]], "relaxed_in": "r²SCAN", "starting_structure": "a calculated one from the Materials Project"}, "ground_state": {"method": "r²SCAN", "program": "our DFT code", "energy_above_hull_meV_per_atom": 0, "magnetic_order_without_4f_moments": "none"}, "notes_on_the_results": {"notes": ["Within 1.5 eV of the Fermi level the density of states, per eV and atom and averaged over about 0.1 eV, is highest (0.43) at −0.50 eV. Within 1.5 eV of the Fermi level it is lowest (0.077) at +0.95 eV."]}, "run_times": {"this_property": ["Our DFT code, r²SCAN single point with density of states (36 atoms, 120 k-points, 864-point k-mesh for the density of states): 2.3 min on 16 vCPUs (AMD EPYC)."]}}